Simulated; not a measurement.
{"formula": "Y4PdGa", "space_group": "C2/c", "property": "relaxed structure and formation energy", "method": {"name": "r²SCAN", "program": "dft", "known_error": "On alloys and other crystals with few anions or none in our tests, it missed measured formation enthalpies by 0.05 eV per atom and volumes by 1.5% on average."}, "notes": ["A learned potential took the relaxation's first steps, and DFT finished it. No distortion of lower symmetry was looked for, except any that an order of spins or orbitals brings, so the crystal may be unstable against one.", "The hull is built from a list of measured and predicted phases of these elements, in the same method. Most of those were relaxed by a learned potential and then loosely by DFT, which in a few left the potential's cell as it was.", "In our tests the cohesive energies of 22 transition metals missed by 0.4 eV per atom on average, and a compound carries its elements' errors in proportion.", "The states at the Fermi level are averaged over about 0.1 eV.", "A label such as Y1 counts that element's sites, in the structure's order.", "Our list of phases has no other structure of this formula, so none was compared."], "caution": "Some of these results are doubtful; see the notes after them.", "structure": {"cell": {"a": 8.974, "b": 13.585, "c": 6.305, "beta": 122.51}, "sites": [["Y", "8f", 0.1256, 0.1864, 0.0958], ["Y", "8f", 0.2055, 0.4357, 0.2903], ["Pd", "4e", 0, 1.0014, 0.25], ["Ga", "4e", 0, 0.6291, 0.25]], "relaxed_in": "r²SCAN", "before_relaxation": {"source": "a calculated one from the Alexandria database", "space_group": "C2/c", "cell": {"a": 9.011, "b": 13.526, "c": 6.214, "beta": 121.18}, "sites": [["Y", "8f", 0.1252, 0.1851, 0.0952], ["Y", "8f", 0.2042, 0.4345, 0.2937], ["Pd", "4e", 0, 0.9983, 0.25], ["Ga", "4e", 0, 0.6309, 0.25]]}}, "values": {"formation_energy_eV_per_atom": -0.495, "energy_above_hull_meV_per_atom": 95, "cohesive_energy_eV_per_atom": 4.4, "band_gap_eV": 0.0, "states_at_fermi_level_per_eV_per_atom": 0.93, "unenhanced_sommerfeld_coefficient_mJ_per_K2_per_mol_of_atoms": 2.2, "density_g_per_cm3": 5.45, "volume_Å3_per_atom": 27.01, "magnetic_order": "ferromagnetic", "kind_of_order_is_decided_in_this_method": true, "net_moment_μB_per_formula_unit": 0.54, "dimensions_of_bonding": 3, "is_polar": false, "nearest_neighbours_Å": {"Y–Pd": 2.81, "Y–Ga": 3.0}, "neighbours": {"Y1": "2 Ga at 3.05 and 3.11 Å, 2 Pd at 3.12 and 3.14 Å and 7 Y at 3.51 to 3.70 Å", "Y2": "2 Pd at 2.81 and 2.93 Å, 2 Ga at 3.00 and 3.14 Å and 7 Y at 3.44 to 3.70 Å", "Pd": "8 Y at 2.81 to 3.14 Å and 2 Pd at 3.15 Å", "Ga": "8 Y at 3.00 to 3.14 Å"}, "lowest_mixture_of_other_formulas": [{"formula": "Y3Pd", "space_group": "Pnma", "share_of_atoms": 0.5, "formation_energy_eV_per_atom": -0.481, "structure_is_from": "the Materials Project"}, {"formula": "Y3Ga2", "space_group": "I4/mcm", "share_of_atoms": 0.417, "formation_energy_eV_per_atom": -0.653, "structure_is_from": "the Materials Project"}, {"formula": "YPd", "space_group": "Cmcm", "share_of_atoms": 0.083, "formation_energy_eV_per_atom": -0.921, "structure_is_from": "the Materials Project"}], "energy_above_that_mixture_meV_per_atom": 95}, "notes_on_the_results": {"notes": ["The formation energy is relative to hcp Y (ferromagnetic in r²SCAN, unlike the real metal; the moments lower it by about 40 meV per atom), fcc Pd (ferromagnetic in r²SCAN, unlike the real metal; the moments lower it by about 10 meV per atom) and α-Ga.", "DFT often gives a metal weak moments that the real one lacks, so this one's may not be real."]}, "run_times": {"relaxation_and_ground_state": ["The learned potential PET-MAD, first guess at the structure, which DFT may not use (12 atoms): 14 s on 4 vCPUs (AMD EPYC).", "r²SCAN single point, 2 runs (12 atoms): 14 s (120 k-points, light settings) and 4.3 min (36 k-points, spin-polarised) on 4 vCPUs (AMD EPYC).", "r²SCAN single point, 10 runs (12 atoms): from 11 s (288 k-points) to 6.3 min (288 k-points, spin-polarised) on 16 vCPUs, summing to 19 min.", "r²SCAN relaxation, with its SCF unconverged (12 atoms, 120 k-points, spin-polarised): 4.0 min on 16 vCPUs (Intel Xeon).", "r²SCAN relaxation, 2 runs (12 atoms, 120 k-points, 7 steps): 38 s and 16 min (spin-polarised) on 16 vCPUs.", "r²SCAN single point with band energies (12 atoms, 288 k-points, bands at 222 k-points, spin-polarised): 5.7 min on 16 vCPUs (AMD EPYC).", "Together these used 12 vCPU-hours."]}}